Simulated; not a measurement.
{"series": "Core levels of the products of the adsorption of Hacac on amorphous SiO₂", "what_changes": "how the surface is ended", "about": "These values are gathered from the members' own records, and the series may have further members that aren't given here. A pair of members is compared in the methods that have both. The methods disagree on it if two put it in opposite orders, each by more than any stated margin, and it's otherwise too close to tell if one is within that margin. Signs are counted likewise. A percentage is null where the mean size is within the margin. Agreement between methods doesn't show that they're right.", "quantities": [{"quantity": "O 1s binding energy from the clean face's vacuum level, in eV", "methods_and_checks": ["Plane-wave PAW DFT in VASP 6.6.1, as the difference of total energies with and without a core hole, corrected on a surface for the hole's periodic images. Each functional takes the same structure, which r²SCAN+rVV10 in our DFT code relaxed, mostly from a learned potential's proposal. Each element's binding energies are tied to one measured line, so the functionals' agreement on their size shows little, and it's their changes between members that test them. The runs have a frozen core, and on our test molecules r²SCAN's 2p shifts of Al, Si, P and S were on average 6 to 7% larger than all-electron PySCF's, by up to 0.6 eV, and some metals' were off by as large a share or more. A small shift whose initial- and final-state parts nearly cancel can be off by a larger one. A member with unlike atoms of an element gives the sort that its note names. Unless the quantity names an element, that atom can be of another element from one member to the next, as the one that binds comes first. Outside metals each face has its own zero, its vacuum level, so a change of binding energy between faces includes that of their potentials, and spectra wouldn't show it as it stands. Members can differ in their site and coverage, and their own records have the known errors."], "members": [{"member": "amorphous SiO₂ with 4.1 Si–CH₃ per nm²", "note": "1s of O in C5H8O2, bonded to C, and to Si of the surface; its sort is unchecked against measurements", "r²SCAN": 537.55, "HSE06": 537.54, "PBEsol": 537.62}, {"member": "amorphous SiO₂ with 2.1 OSiMe₃ and 2.1 OH per nm²", "note": "1s of O in C5H8O2, bonded to C, and to Si of the surface; its sort is unchecked against measurements", "r²SCAN": 536.62, "HSE06": 536.61, "PBEsol": 536.71}, {"member": "dried amorphous SiO₂, with strained, exposed Si and 1.4 free OH per nm²", "note": "1s of O in C5H7O2, bonded to C, and to Si of the surface; the mean of 1 at 538.46 and 1 at 539.17 in r²SCAN; its sort is unchecked against measurements", "r²SCAN": 538.82, "HSE06": 538.8, "PBEsol": 538.83}], "agreement": {"margin": 0.1, "all methods": {"on_each_member's_sign": {"agree": 3, "disagree": 0}, "on_each_pair's_order": {"agree": 3, "disagree": 0}}, "HSE06 against r²SCAN": {"on_each_member's_sign": {"agree": 3, "disagree": 0}, "on_each_pair's_order": {"agree": 3, "disagree": 0}, "mean_difference": -0.0133, "mean_absolute_difference_as_percent_of_the_mean_size": 0.0, "mean_absolute_difference_in_changes_between_members_as_percent_of_their_mean_size": 0.5}, "PBEsol against r²SCAN": {"on_each_member's_sign": {"agree": 3, "disagree": 0}, "on_each_pair's_order": {"agree": 3, "disagree": 0}, "mean_difference": 0.0567, "mean_absolute_difference_as_percent_of_the_mean_size": 0.0, "mean_absolute_difference_in_changes_between_members_as_percent_of_their_mean_size": 3.6}}}, {"quantity": "shift from free Hacac's O bonded to C, in eV", "methods_and_checks": ["Plane-wave PAW DFT in VASP 6.6.1, as the difference of total energies with and without a core hole, corrected on a surface for the hole's periodic images. Each functional takes the same structure, which r²SCAN+rVV10 in our DFT code relaxed, mostly from a learned potential's proposal. Each element's binding energies are tied to one measured line, so the functionals' agreement on their size shows little, and it's their changes between members that test them. The runs have a frozen core, and on our test molecules r²SCAN's 2p shifts of Al, Si, P and S were on average 6 to 7% larger than all-electron PySCF's, by up to 0.6 eV, and some metals' were off by as large a share or more. A small shift whose initial- and final-state parts nearly cancel can be off by a larger one. A member with unlike atoms of an element gives the sort that its note names. Unless the quantity names an element, that atom can be of another element from one member to the next, as the one that binds comes first. Outside metals each face has its own zero, its vacuum level, so a change of binding energy between faces includes that of their potentials, and spectra wouldn't show it as it stands. Members can differ in their site and coverage, and their own records have the known errors."], "members": [{"member": "amorphous SiO₂ with 4.1 Si–CH₃ per nm²", "note": "1s of O in C5H8O2, bonded to C, and to Si of the surface; counted from free Hacac's O bonded to C; its sort is unchecked against measurements", "HSE06": 0.35, "PBEsol": 0.29}, {"member": "amorphous SiO₂ with 2.1 OSiMe₃ and 2.1 OH per nm²", "note": "1s of O in C5H8O2, bonded to C, and to Si of the surface; counted from free Hacac's O bonded to C; its sort is unchecked against measurements", "HSE06": -0.58, "PBEsol": -0.62}, {"member": "dried amorphous SiO₂, with strained, exposed Si and 1.4 free OH per nm²", "note": "1s of O in C5H7O2, bonded to C, and to Si of the surface; the mean of 1 at 1.25 and 1 at 1.96 in r²SCAN; counted from free Hacac's O bonded to C; its sort is unchecked against measurements", "r²SCAN": 1.6, "HSE06": 1.62, "PBEsol": 1.5}]}, {"quantity": "C 1s binding energy from the clean face's vacuum level, in eV", "methods_and_checks": ["Plane-wave PAW DFT in VASP 6.6.1, as the difference of total energies with and without a core hole, corrected on a surface for the hole's periodic images. Each functional takes the same structure, which r²SCAN+rVV10 in our DFT code relaxed, mostly from a learned potential's proposal. Each element's binding energies are tied to one measured line, so the functionals' agreement on their size shows little, and it's their changes between members that test them. The runs have a frozen core, and on our test molecules r²SCAN's 2p shifts of Al, Si, P and S were on average 6 to 7% larger than all-electron PySCF's, by up to 0.6 eV, and some metals' were off by as large a share or more. A small shift whose initial- and final-state parts nearly cancel can be off by a larger one. A member with unlike atoms of an element gives the sort that its note names. Unless the quantity names an element, that atom can be of another element from one member to the next, as the one that binds comes first. Outside metals each face has its own zero, its vacuum level, so a change of binding energy between faces includes that of their potentials, and spectra wouldn't show it as it stands. Members can differ in their site and coverage, and their own records have the known errors."], "members": [{"member": "amorphous SiO₂ with 4.1 Si–CH₃ per nm²", "note": "1s of C in C5H8O2, bonded to H and 2 C, and to C of the surface; its sort is unchecked against measurements", "r²SCAN": 289.57, "HSE06": 289.63, "PBEsol": 289.63}, {"member": "amorphous SiO₂ with 2.1 OSiMe₃ and 2.1 OH per nm²", "note": "1s of C in C5H8O2, bonded to O and 2 C, and to C of the surface; its sort is unchecked against measurements", "r²SCAN": 291.48, "HSE06": 291.58, "PBEsol": 291.5}, {"member": "dried amorphous SiO₂, with strained, exposed Si and 1.4 free OH per nm²", "note": "1s of C in C5H7O2, bonded to O and 2 C; its own record has a doubt; its sort is unchecked against measurements. Its energy was slow to settle, probably as electrons drifted into a level that the hole pulls down, so every functional's value may include some or all of that transfer.", "HSE06": 293.89, "PBEsol": 293.49}]}, {"quantity": "shift from free Hacac's C bonded to H and 2 C, in eV", "methods_and_checks": ["Plane-wave PAW DFT in VASP 6.6.1, as the difference of total energies with and without a core hole, corrected on a surface for the hole's periodic images. Each functional takes the same structure, which r²SCAN+rVV10 in our DFT code relaxed, mostly from a learned potential's proposal. Each element's binding energies are tied to one measured line, so the functionals' agreement on their size shows little, and it's their changes between members that test them. The runs have a frozen core, and on our test molecules r²SCAN's 2p shifts of Al, Si, P and S were on average 6 to 7% larger than all-electron PySCF's, by up to 0.6 eV, and some metals' were off by as large a share or more. A small shift whose initial- and final-state parts nearly cancel can be off by a larger one. A member with unlike atoms of an element gives the sort that its note names. Unless the quantity names an element, that atom can be of another element from one member to the next, as the one that binds comes first. Outside metals each face has its own zero, its vacuum level, so a change of binding energy between faces includes that of their potentials, and spectra wouldn't show it as it stands. Members can differ in their site and coverage, and their own records have the known errors."], "members": [{"member": "amorphous SiO₂ with 4.1 Si–CH₃ per nm²", "note": "1s of C in C5H8O2, bonded to H and 2 C, and to C of the surface; counted from free Hacac's C bonded to H and 2 C; its sort is unchecked against measurements", "r²SCAN": -0.57, "HSE06": -0.53, "PBEsol": -0.61}, {"member": "amorphous SiO₂ with 2.1 OSiMe₃ and 2.1 OH per nm²", "note": "1s of C in C5H8O2, bonded to H and 2 C; counted from free Hacac's C bonded to H and 2 C; its sort is unchecked against measurements", "r²SCAN": -1.42, "HSE06": -1.37, "PBEsol": -1.45}, {"member": "dried amorphous SiO₂, with strained, exposed Si and 1.4 free OH per nm²", "note": "1s of C in C5H7O2, bonded to H and 2 C; counted from free Hacac's C bonded to H and 2 C; its sort is unchecked against measurements", "r²SCAN": 0.81, "HSE06": 0.83, "PBEsol": 0.73}], "agreement": {"margin": 0.1, "all methods": {"on_each_member's_sign": {"agree": 3, "disagree": 0}, "on_each_pair's_order": {"agree": 3, "disagree": 0}}, "HSE06 against r²SCAN": {"on_each_member's_sign": {"agree": 3, "disagree": 0}, "on_each_pair's_order": {"agree": 3, "disagree": 0}, "mean_difference": 0.0367, "mean_absolute_difference_as_percent_of_the_mean_size": 3.9, "mean_absolute_difference_in_changes_between_members_as_percent_of_their_mean_size": 1.3}, "PBEsol against r²SCAN": {"on_each_member's_sign": {"agree": 3, "disagree": 0}, "on_each_pair's_order": {"agree": 3, "disagree": 0}, "mean_difference": -0.05, "mean_absolute_difference_as_percent_of_the_mean_size": 5.4, "mean_absolute_difference_in_changes_between_members_as_percent_of_their_mean_size": 2.2}}}, {"quantity": "shift from free Hacac's O bonded to H and C, in eV", "methods_and_checks": ["Plane-wave PAW DFT in VASP 6.6.1, as the difference of total energies with and without a core hole, corrected on a surface for the hole's periodic images. Each functional takes the same structure, which r²SCAN+rVV10 in our DFT code relaxed, mostly from a learned potential's proposal. Each element's binding energies are tied to one measured line, so the functionals' agreement on their size shows little, and it's their changes between members that test them. The runs have a frozen core, and on our test molecules r²SCAN's 2p shifts of Al, Si, P and S were on average 6 to 7% larger than all-electron PySCF's, by up to 0.6 eV, and some metals' were off by as large a share or more. A small shift whose initial- and final-state parts nearly cancel can be off by a larger one. A member with unlike atoms of an element gives the sort that its note names. Unless the quantity names an element, that atom can be of another element from one member to the next, as the one that binds comes first. Outside metals each face has its own zero, its vacuum level, so a change of binding energy between faces includes that of their potentials, and spectra wouldn't show it as it stands. Members can differ in their site and coverage, and their own records have the known errors."], "members": [{"member": "amorphous SiO₂ with 4.1 Si–CH₃ per nm²", "note": "1s of O in C5H8O2, bonded to H and C; counted from free Hacac's O bonded to H and C; its sort is unchecked against measurements", "r²SCAN": -1.15, "HSE06": -1.13, "PBEsol": -1.16}, {"member": "amorphous SiO₂ with 2.1 OSiMe₃ and 2.1 OH per nm²", "note": "1s of O in C5H8O2, bonded to H and C; counted from free Hacac's O bonded to H and C; its sort is unchecked against measurements", "r²SCAN": -0.95, "HSE06": -0.94, "PBEsol": -1.02}], "agreement": {"margin": 0.1, "all methods": {"on_each_member's_sign": {"agree": 2, "disagree": 0}, "on_each_pair's_order": {"agree": 1, "disagree": 0}}, "HSE06 against r²SCAN": {"on_each_member's_sign": {"agree": 2, "disagree": 0}, "on_each_pair's_order": {"agree": 1, "disagree": 0}, "mean_difference": 0.015, "mean_absolute_difference_as_percent_of_the_mean_size": 1.4, "mean_absolute_difference_in_changes_between_members_as_percent_of_their_mean_size": 5.0}, "PBEsol against r²SCAN": {"on_each_member's_sign": {"agree": 2, "disagree": 0}, "on_each_pair's_order": {"agree": 1, "disagree": 0}, "mean_difference": -0.04, "mean_absolute_difference_as_percent_of_the_mean_size": 3.8, "mean_absolute_difference_in_changes_between_members_as_percent_of_their_mean_size": 30.0}}}, {"quantity": "shift from free Hacac's C bonded to O and 2 C, in eV", "methods_and_checks": ["Plane-wave PAW DFT in VASP 6.6.1, as the difference of total energies with and without a core hole, corrected on a surface for the hole's periodic images. Each functional takes the same structure, which r²SCAN+rVV10 in our DFT code relaxed, mostly from a learned potential's proposal. Each element's binding energies are tied to one measured line, so the functionals' agreement on their size shows little, and it's their changes between members that test them. The runs have a frozen core, and on our test molecules r²SCAN's 2p shifts of Al, Si, P and S were on average 6 to 7% larger than all-electron PySCF's, by up to 0.6 eV, and some metals' were off by as large a share or more. A small shift whose initial- and final-state parts nearly cancel can be off by a larger one. A member with unlike atoms of an element gives the sort that its note names. Unless the quantity names an element, that atom can be of another element from one member to the next, as the one that binds comes first. Outside metals each face has its own zero, its vacuum level, so a change of binding energy between faces includes that of their potentials, and spectra wouldn't show it as it stands. Members can differ in their site and coverage, and their own records have the known errors."], "members": [{"member": "amorphous SiO₂ with 4.1 Si–CH₃ per nm²", "note": "1s of C in C5H8O2, bonded to O and 3 C; the mean of 1 at -1.82 and 1 at -1.50 in r²SCAN; counted from free Hacac's C bonded to O and 2 C (the one at 292.87 eV in r²SCAN, 1.31, 1.38 and 1.49 Å from its heavy neighbours) and free Hacac's C bonded to O and 2 C (the one at 292.87 eV in r²SCAN, 1.25, 1.43 and 1.50 Å from its heavy neighbours); its sort is unchecked against measurements", "r²SCAN": -1.66, "HSE06": -1.76, "PBEsol": -1.59}, {"member": "amorphous SiO₂ with 2.1 OSiMe₃ and 2.1 OH per nm²", "note": "1s of C in C5H8O2, bonded to O and 2 C, and to C of the surface; counted from free Hacac's C bonded to O and 2 C (the one at 292.87 eV in r²SCAN, 1.25, 1.43 and 1.50 Å from its heavy neighbours); its sort is unchecked against measurements", "r²SCAN": -1.39, "HSE06": -1.5, "PBEsol": -1.35}, {"member": "dried amorphous SiO₂, with strained, exposed Si and 1.4 free OH per nm²", "note": "1s of C in C5H7O2, bonded to O and 2 C; counted from free Hacac's C bonded to O and 2 C (the mean of 2 such atoms, at 292.87 eV in r²SCAN); its own record has a doubt; its sort is unchecked against measurements. Its energy was slow to settle, probably as electrons drifted into a level that the hole pulls down, so every functional's value may include some or all of that transfer.", "HSE06": 0.84, "PBEsol": 0.64}]}, {"quantity": "shift from free Hacac's C bonded to 3 H and C, in eV", "methods_and_checks": ["Plane-wave PAW DFT in VASP 6.6.1, as the difference of total energies with and without a core hole, corrected on a surface for the hole's periodic images. Each functional takes the same structure, which r²SCAN+rVV10 in our DFT code relaxed, mostly from a learned potential's proposal. Each element's binding energies are tied to one measured line, so the functionals' agreement on their size shows little, and it's their changes between members that test them. The runs have a frozen core, and on our test molecules r²SCAN's 2p shifts of Al, Si, P and S were on average 6 to 7% larger than all-electron PySCF's, by up to 0.6 eV, and some metals' were off by as large a share or more. A small shift whose initial- and final-state parts nearly cancel can be off by a larger one. A member with unlike atoms of an element gives the sort that its note names. Unless the quantity names an element, that atom can be of another element from one member to the next, as the one that binds comes first. Outside metals each face has its own zero, its vacuum level, so a change of binding energy between faces includes that of their potentials, and spectra wouldn't show it as it stands. Members can differ in their site and coverage, and their own records have the known errors."], "members": [{"member": "amorphous SiO₂ with 4.1 Si–CH₃ per nm²", "note": "1s of C in C5H8O2, bonded to 3 H and C; counted from free Hacac's C bonded to 3 H and C (the one at 291.21 eV in r²SCAN, 1.49 Å from its heavy neighbour); its sort is unchecked against measurements. Of its like atoms that share a line, only the one with the hole gives the shift. They differ in the gas, so a step to another member can include a change of atom.", "r²SCAN": -1.38, "HSE06": -1.39, "PBEsol": -1.38}, {"member": "amorphous SiO₂ with 2.1 OSiMe₃ and 2.1 OH per nm²", "note": "1s of C in C5H8O2, bonded to 3 H and C; counted from free Hacac's C bonded to 3 H and C (the one at 290.88 eV in r²SCAN, 1.50 Å from its heavy neighbour); its sort is unchecked against measurements. Of its like atoms that share a line, only the one with the hole gives the shift. They differ in the gas, so a step to another member can include a change of atom.", "r²SCAN": -1.43, "HSE06": -1.47, "PBEsol": -1.46}, {"member": "dried amorphous SiO₂, with strained, exposed Si and 1.4 free OH per nm²", "note": "1s of C in C5H7O2, bonded to 3 H and C; the mean of 1 at 0.05 and 1 at 0.75 in r²SCAN; counted from free Hacac's C bonded to 3 H and C (the mean of 2 such atoms, at 291.05 eV in r²SCAN, which lie from 290.88 to 291.21); its sort is unchecked against measurements", "r²SCAN": 0.4, "HSE06": 0.42, "PBEsol": 0.33}], "agreement": {"margin": 0.1, "all methods": {"on_each_member's_sign": {"agree": 3, "disagree": 0}, "on_each_pair's_order": {"agree": 2, "disagree": 0, "too_close_to_tell": 1}}, "HSE06 against r²SCAN": {"on_each_member's_sign": {"agree": 3, "disagree": 0}, "on_each_pair's_order": {"agree": 2, "disagree": 0, "too_close_to_tell": 1}, "mean_difference": -0.01, "mean_absolute_difference_as_percent_of_the_mean_size": 2.2, "mean_absolute_difference_in_changes_between_members_as_percent_of_their_mean_size": 3.3}, "PBEsol against r²SCAN": {"on_each_member's_sign": {"agree": 3, "disagree": 0}, "on_each_pair's_order": {"agree": 2, "disagree": 0, "too_close_to_tell": 1}, "mean_difference": -0.0333, "mean_absolute_difference_as_percent_of_the_mean_size": 3.1, "mean_absolute_difference_in_changes_between_members_as_percent_of_their_mean_size": 3.8}}}, {"quantity": "shift from the substrate's own line, of a surface atom that the species has changed, in eV", "methods_and_checks": ["Plane-wave PAW DFT in VASP 6.6.1, as the difference of total energies with and without a core hole, corrected on a surface for the hole's periodic images. Each functional takes the same structure, which r²SCAN+rVV10 in our DFT code relaxed, mostly from a learned potential's proposal. Each element's binding energies are tied to one measured line, so the functionals' agreement on their size shows little, and it's their changes between members that test them. The runs have a frozen core, and on our test molecules r²SCAN's 2p shifts of Al, Si, P and S were on average 6 to 7% larger than all-electron PySCF's, by up to 0.6 eV, and some metals' were off by as large a share or more. A small shift whose initial- and final-state parts nearly cancel can be off by a larger one. A member with unlike atoms of an element gives the sort that its note names. Unless the quantity names an element, that atom can be of another element from one member to the next, as the one that binds comes first. Outside metals each face has its own zero, its vacuum level, so a change of binding energy between faces includes that of their potentials, and spectra wouldn't show it as it stands. Members can differ in their site and coverage, and their own records have the known errors."], "members": [{"member": "amorphous SiO₂ with 4.1 Si–CH₃ per nm²", "note": "2p3/2 of surface Si bonded to 3 O, and to O of the species; its sort is unchecked against measurements", "r²SCAN": -0.15, "HSE06": -0.12, "PBEsol": -0.12}, {"member": "amorphous SiO₂ with 2.1 OSiMe₃ and 2.1 OH per nm²", "note": "2p3/2 of surface Si bonded to O and 2 C, and to O of the species; its sort is unchecked against measurements", "r²SCAN": -2.14, "HSE06": -2.16, "PBEsol": -2.01}, {"member": "dried amorphous SiO₂, with strained, exposed Si and 1.4 free OH per nm²", "note": "2p3/2 of surface Si bonded to 3 O, and to 2 O of the species; its sort is unchecked against measurements", "r²SCAN": 0.54, "HSE06": 0.56, "PBEsol": 0.5}], "agreement": {"margin": 0.1, "all methods": {"on_each_member's_sign": {"agree": 3, "disagree": 0}, "on_each_pair's_order": {"agree": 3, "disagree": 0}}, "HSE06 against r²SCAN": {"on_each_member's_sign": {"agree": 3, "disagree": 0}, "on_each_pair's_order": {"agree": 3, "disagree": 0}, "mean_difference": 0.01, "mean_absolute_difference_as_percent_of_the_mean_size": 2.5, "mean_absolute_difference_in_changes_between_members_as_percent_of_their_mean_size": 1.9}, "PBEsol against r²SCAN": {"on_each_member's_sign": {"agree": 3, "disagree": 0}, "on_each_pair's_order": {"agree": 3, "disagree": 0}, "mean_difference": 0.04, "mean_absolute_difference_as_percent_of_the_mean_size": 7.1, "mean_absolute_difference_in_changes_between_members_as_percent_of_their_mean_size": 6.3}}}]}